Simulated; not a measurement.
{"formula": "Cs2OsBrCl5", "space_group": "I4mm", "property": "magnetic ground state among collinear orders", "method": {"name": "r²SCAN+rVV10", "program": "dft", "known_error": "On insulators without a U in our tests, it told rightly whether a magnet has a net moment or is an antiferromagnet in 124 of 135, missed measured ordered moments by 0.4 μB on average, and gave an order to 9 of 22 that really have none. Its competing phases and elements may have used any of our builds. Put on one zero, their energies agreed within 0.13 meV per atom in nine of ten, but about one magnetic run in fifty ended in another state."}, "notes": ["The moments are spins alone, and a site's is that within a sphere whose radius is about 0.4 of its atom's shortest bond. That holds only a third to three quarters of a 4d or 5d ion's spin.", "A label such as Cl1 counts that element's sites, in the structure's order.", "The values with spin–orbit coupling rest on a further run, with no atom moved and the spins started along c. All the others leave it out.", "Without a U, the gap in r²SCAN+rVV10 of a compound with moments on an open d shell can be several times too narrow.", "The magnetic orders were compared without spin–orbit coupling, which is strong on Os, and can change which is lowest."], "caution": "Some of these results are doubtful; see the notes after them.", "structure": {"cell": {"a": 7.235, "c": 10.18}, "sites": [["Cs", "4b", 0, 0.5, 0], ["Os", "2a", 0, 0, 0.2498], ["Br", "2a", 0, 0, 0.004], ["Cl", "2a", 0, 0, 0.4822], ["Cl", "8c", 0.2288, 0.2288, 0.25]], "relaxed_in": "r²SCAN+rVV10", "starting_structure": "a calculated one from the Alexandria database"}, "values": {"magnetic_order": "antiferromagnetic", "kind_of_order_is_decided_in_this_method": false, "net_moment_μB_per_formula_unit": 0.0, "site_moments_μB": {"Os": [1.21, -1.21], "Cl1": [0.03, -0.03], "Cl2": [0.05, -0.05]}, "with_spin_orbit": {"sizes_of_spin_moments_μB": {"Os": 1.12}}, "without_it_on_the_same_k_points": {"sizes_of_spin_moments_μB": {"Os": 1.21}}, "list_of_orders_from_another_structure_or_filling": [{"order": "the ground state's order (spins opposed in half of the Os–Os pairs at 7.19 Å and half at 7.24 Å)", "energy_meV_per_magnetic_atom": -72}, {"order": "spins opposed in half of the Os–Os pairs at 7.19 Å and all at 7.24 Å", "energy_meV_per_magnetic_atom": -41}, {"order": "parallel spins", "energy_meV_per_magnetic_atom": 0}, {"order": "spins opposed in all of the Os–Os pairs at 7.19 Å and none at 7.24 Å", "energy_meV_per_magnetic_atom": 54}]}, "ground_state": {"method": "r²SCAN+rVV10", "program": "dft", "energy_above_hull_meV_per_atom": 2}, "notes_on_the_results": {"notes": ["By their coarse meshes of k-points, the list's energies can be several meV off.", "The magnetic order is undecided, since the lowest states are too close to rank with confidence. One of them has a net moment of 2.0 μB per formula unit, and the values are for another. Spins are opposed in half of the Os–Os pairs at 7.22 Å and in half at 7.23 Å. The spins form alternating (101) layers, 5.9 Å apart. With its spins parallel, the net moment is 2.00 μB per formula unit, which counts the spin outside the spheres too.", "This is the lowest state found from seven collinear starts. The list's distances and energies, per Os, are from rougher runs with fewer k-points, on the structure to which parallel spins first relaxed. With the two compared states relaxed and with the full k-points, this state lies 0.4 meV per Os below parallel spins. The list leaves out the state without moments, which lies at +547. In the list, the states at 0 and +54 are metals.", "Parallel spins gain 74 meV per Os on leaving the crystal's symmetry, under which the electrons share a degenerate level's orbitals equally. That comes from filling some of those orbitals rather than others, together with the distortion, and mostly from the filling if the atoms hardly move. The comparison of the orders allows for it.", "The list is from before parallel spins gained 74 meV per Os, so its differences hold much of that gain, and aren't couplings of the spins.", "By the formula's charges, its Os has four 5d electrons, and in an octahedron spin–orbit coupling usually leaves such an ion with no moment (J = 0). So the real crystal may well have no moments on Os, and no order of them. In our tests K₂OsBr₆ and Ba₂YIrO₆ kept their moments even with the coupling, though both are really non-magnetic (Warzanowski et al., doi:10.1103/PhysRevB.108.125120, 2023; and Hammerath et al., arXiv:1707.06027, 2017)."]}}